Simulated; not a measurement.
{"formula": "GaAs", "space_group": "F-43m", "property": "Seebeck coefficient against doping and temperature", "of": {"carriers": "holes"}, "method": {"name": "Boltzmann equation at a constant relaxation time, on r²SCAN's bands with spin–orbit coupling", "program": "The DFT code and BoltzTraP2 26.3.1", "known_error": "In our tests on 18 doped crystals with gaps under 1 eV in r²SCAN, it missed 76 measured coefficients by 24 μV/K in the median, and nine in ten by under 100."}, "notes": ["BoltzTraP2 interpolated the bands from 126 k-points that symmetry leaves distinct, and misses further points near the edges by about 1 meV.", "Each mass is that of one parabolic band with as many holes and the same conductivity or Seebeck coefficient.", "While one sign of carrier conducts, the coefficient depends on how the relaxation time changes with energy, and not on its length. The second set of values has scattering in proportion to the density of states, which in doped crystals missed measurements by more, nearly always falling short, and sometimes had the wrong sign.", "Doping only moves the Fermi level in the static crystal's bands, which is crude at 10²¹ per cm³. Phonon drag and polarons are left out, and whether the crystal can be so doped or so heated isn't calculated."], "caution": "Some of these results are doubtful; see the notes after them.", "structure": {"cell": {"a": 5.666}, "sites": [["Ga", "4a", 0, 0, 0], ["As", "4c", 0.25, 0.25, 0.25]], "relaxed_in": "r²SCAN", "starting_structure": "a measured one from the Crystallography Open Database"}, "values": {"net_doping_per_cm3": [1e+18, 1e+19, 1e+20, 1e+21], "seebeck_coefficient_microvolt_per_K": {"300 K": [433, 243, 99, 38], "600 K": [548, 353, 180, 74], "900 K": [596, 425, 241, 105]}, "seebeck_coefficient_with_scattering_by_density_of_states_microvolt_per_K": {"300 K": [368, 181, 50, 20], "600 K": [467, 274, 107, 38], "900 K": [3, 328, 158, 57]}, "conductivity_over_relaxation_time_1e18_per_ohm_m_s": {"300 K": [0.07, 0.69, 6.3, 56], "600 K": [0.064, 0.64, 6.1, 56], "900 K": [0.062, 0.61, 5.9, 56]}, "undoped_seebeck_coefficient_microvolt_per_K": {"600 K": -524, "900 K": -353}, "undoped_seebeck_coefficient_with_scattering_by_density_of_states_microvolt_per_K": {"600 K": -696, "900 K": -457}, "undoped_conductivity_over_relaxation_time_1e18_per_ohm_m_s": {"600 K": 0.00077, "900 K": 0.023}, "undoped_carriers_of_each_sign_per_cm3": {"600 K": 1600000000000000.0, "900 K": 5.9e+16}, "fermi_level_below_the_valence_band_top_eV": {"300 K": [-0.06, 0.0, 0.11, 0.38], "600 K": [-0.19, -0.07, 0.08, 0.37], "900 K": [-0.34, -0.16, 0.04, 0.36]}, "conductivity_mass_in_electron_masses": {"300 K": [0.4, 0.41, 0.45, 0.5], "600 K": [0.44, 0.44, 0.46, 0.5], "900 K": [0.46, 0.46, 0.47, 0.5]}, "seebeck_mass_in_electron_masses": {"300 K": [0.63, 0.64, 0.76, 1.3], "600 K": [0.76, 0.77, 0.86, 1.3], "900 K": [0.9, 0.91, 0.97, 1.3]}, "highest_power_factor_over_relaxation_time_1e10_W_per_m_K2_s": {"300 K": 8.3, "600 K": 30, "900 K": 62}, "doping_at_that_power_factor_per_cm3": {"300 K": 1e+21, "600 K": 1e+21, "900 K": 1e+21}, "seebeck_coefficient_at_that_power_factor_microvolt_per_K": {"300 K": 38, "600 K": 74, "900 K": 105}, "with_a_coefficient_of_at_least_100_microvolt_per_K": {"highest_power_factor_over_relaxation_time_1e10_W_per_m_K2_s": {"300 K": 6.1, "600 K": 28}, "doping_at_that_power_factor_per_cm3": {"300 K": 1e+20, "600 K": 5e+20}, "seebeck_coefficient_at_that_power_factor_microvolt_per_K": {"300 K": 100, "600 K": 100}}, "gap_of_these_bands_eV": 0.86}, "ground_state": {"method": "r²SCAN", "program": "dft", "energy_above_hull_meV_per_atom": 0, "magnetic_order": "none"}, "notes_on_the_results": {"notes": ["The undoped crystal's own electrons and holes change the coefficient by 10 μV/K or more up to 10¹⁸ per cm³ at 900 K, and the second set's often at heavier doping and lower temperature too. Those values hang on the gap, and on giving electrons and holes the same relaxation time. r²SCAN usually makes a gap too narrow. HSE06 gives these bands a gap of 1.26 eV.", "The bands have a gap of 0.86 eV, against a gap of 0.96 eV without spin–orbit coupling.", "Within 0.3 eV of their top, the valence bands have maxima at Γ (one valley, shared by 2 bands).", "The undoped values hang on the gap, and the coefficient above all on the assumption that electrons and holes have the same relaxation time. At 600 and 900 K they hold only for a perfect crystal, since a real one's defects can outnumber so few carriers. At 300 K the gap is too wide for the sums to give them.", "The highest power factor is sought among the dopings of 10¹⁷ to 10²¹ per cm³ that give the coefficient the carriers' own sign, and leave the Fermi level within 0.5 eV of the gap. At 300, 600 and 900 K it is still rising at one of those limits. At 300 and 600 K its coefficient is under 100 μV/K in size, so the carriers' own conduction of heat would leave a poor thermoelectric.", "The remaining notes are on the crystal's structure and ground state.", "At its size, the gap in r²SCAN is typically 20 to 40% too narrow, by our tests, and can be under half the real one."]}, "run_times": {"this_property": ["r²SCAN+SOC single point with band energies, 4 runs (2 atoms, 7×7×7 k-mesh): from 4 s (bands at 7 k-points) to 11 s (bands at 35 k-points) on 4 vCPUs, summing to 31 s.", "BoltzTraP2, band interpolation and Boltzmann transport (2 atoms, 10 bands, 126 irreducible k-points): 19 s on 4 vCPUs (AMD EPYC).", "BoltzTraP2, band interpolation and search for valleys (2 atoms, 10 bands, 126 irreducible k-points): 31 s on 4 vCPUs (AMD EPYC).", "Together these used 5.4 vCPU-minutes."]}}